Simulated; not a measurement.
{"formula": "InNb(PO4)2(SO4)", "space_group": "Cc", "property": "band gap", "method": {"name": "HSE06, without phonons or spin–orbit coupling, but for the values that name the coupling", "program": "dft"}, "notes": ["Coordinates of k are in the reciprocal axes of the conventional cell."], "caution": "The crystal's structure or ground state is in some doubt; see the notes after the results.", "structure": {"cell": {"a": 14.676, "b": 8.518, "c": 9.393, "beta": 121.67}, "sites": [["In", "4a", 0.0067, 0.2468, 0.0164], ["Nb", "4a", 0.2063, 0.2594, 0.6153], ["P", "4a", 0.1075, 0.4661, 0.8146], ["P", "4a", 0.4629, 0.3919, 0.8121], ["S", "4a", 0.2503, 0.0977, 0.3179], ["O", "4a", 0.0243, 0.4349, 0.1754], ["O", "4a", 0.064, 0.3407, 0.8734], ["O", "4a", 0.0564, 0.1983, 0.4653], ["O", "4a", 0.1788, 0.2072, 0.1877], ["O", "4a", 0.1889, 0.4281, 0.4663], ["O", "4a", 0.1781, 0.3858, 0.754], ["O", "4a", 0.2403, 0.1092, 0.4673], ["O", "4a", 0.2203, 0.0671, 0.7561], ["O", "4a", 0.3595, 0.1236, 0.3604], ["O", "4a", 0.3591, 0.2917, 0.7541], ["O", "4a", 0.4462, 0.4487, 0.3613], ["O", "4a", 0.4841, 0.3996, 0.6724]], "relaxed_in": "r²SCAN", "starting_structure": "a calculated one from the Materials Project"}, "values": {"band_gap_eV": 4.29, "gap_type": "direct", "valence_top_at": "zone-boundary point k = (1, 0, 0)", "conduction_bottom_at": "zone-boundary point k = (1, 0, 0)", "least_direct_gap_eV": 4.29, "band_gap_with_spin_orbit_eV": 4.29}, "ground_state": {"method": "r²SCAN", "program": "dft", "energy_above_hull_meV_per_atom": 35, "band_gap_eV": 3.2, "magnetic_order": "none"}, "notes_on_the_results": {"notes": ["The valence bands are as high at a point near k = (0.93, 0.27, 0), to within 0.01 eV.", "Spin–orbit coupling doesn't change the gap in r²SCAN on this structure, and so is taken not to change HSE06's.", "The remaining notes are on the crystal's structure and ground state.", "The crystal's relaxation moved far from the starting structure."], "on_the_method": {"known_error": "In our tests on 35 oxides of early transition metals to which it gave over 4 eV, HSE06's gap was always wider than the measured one, mostly an edge of absorption, by 1.0 eV on average."}}, "run_times": {"this_property": ["HSE06 single point with band energies (34 atoms, 16 k-points, bands at 4 k-points): 54 s on 16 vCPUs (AMD EPYC).", "r²SCAN+SOC single point with band energies (34 atoms, 24 k-points, with a search for the band edges over many further k-points): 2.1 min on 16 vCPUs (AMD EPYC).", "Together these used 47 vCPU-minutes.", "Of these, the runs added for a study of the band edges with spin–orbit coupling (methods run: r²SCAN+SOC) used 33 vCPU-minutes.", "A calculation may also rest on runs that weren't added for it."]}}